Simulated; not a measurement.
{"formula": "MnGa", "space_group": "C2/m", "property": "magnetocrystalline anisotropy and orbital moments", "method": {"name": "r²SCAN with spin–orbit coupling, in the projected form, by second variation, summed by tetrahedra, without the spins' canting", "program": "dft", "known_error": "On 20 ferromagnetic metals in our tests, given their measured structures and orders, it had the measured easy direction for 16 and the anisotropy constant within a factor of two for 10, but another order can reverse its sign. r²SCAN has no unique form for spins that can tilt. On 60 random magnets with small cells, in the DFT code but with smearing, older PAW data and coarser k-meshes, the spin–orbit part in its multicollinear form, which we trust less, differed from the projected form's by a median of 21%, and had the other sign for 6."}, "notes": ["The anisotropy is for 0 K, and includes the dipolar energy. We haven't tested the orbital moments against measurements.", "The remaining notes are on the crystal's structure and ground state.", "r²SCAN can give a metal moments that are too large, or that the real one lacks, and can choose the wrong order.", "r²SCAN's large moments on Mn made several metals' volumes over 5% too large in our tests."], "caution": "The crystal's structure or ground state is in some doubt; see the notes after the results.", "values": {"anisotropy_constant_MJ_per_m3": 0.23, "anisotropy_energy_meV_per_magnetic_atom": 0.041, "easy_axis": "b", "hard_axis": "[−0.09 0 1]", "direction_is_clear_of_the_k_point_error": true, "orbital_moments_μB": {"spins along b": {"Mn1": 0.01, "Mn2": 0.012}, "spins along [203]": {"Mn1": 0.011, "Mn2": 0.009}}}, "measured": ["Measured on MnGa (L1_0, P4/mmm): magnetic anisotropy constant 2.17 MJ/m³ (perpendicular anisotropy, highest reported value)."], "structure": {"cell": {"a": 17.987, "b": 2.82, "c": 4.512, "beta": 90.32}, "sites": [["Mn", "4i", 0.0608, 0, 0.1895], ["Mn", "4i", 0.1848, 0, 0.5709], ["Ga", "4i", 0.3135, 0, 0.9193], ["Ga", "4i", 0.4379, 0, 0.3097]], "relaxed_in": "r²SCAN", "starting_structure": "a calculated one from the Alexandria database"}, "ground_state": {"method": "r²SCAN", "program": "dft", "energy_above_hull_meV_per_atom": 49, "magnetic_order": "antiferromagnetic"}, "notes_on_the_results": {"notes": ["In the calculated order, spins are parallel out to 2.82 Å, and opposed in all of the Mn1–Mn1 pairs at 3.56 Å and in all of the Mn1–Mn2 pairs at 3.58 Å. An element's sites are numbered as they come in the structure. The real crystal's pattern can be another.", "Spin–orbit coupling is added to the collinear state by second variation. In r²SCAN the spin moments within atomic spheres are Mn1 ±3.42, Mn2 ±3.48, Ga1 ±0.03 μB.", "The easiest direction is b. Spins along [203] cost 0.041 meV per magnetic atom more, and along [−0.09 0 1], the hardest, 0.127. The barrier between the first two is K = 0.232 MJ/m³, to within about 0.006 from the k-points and how they are summed.", "In meV per magnetic atom, the energy along [203] less that along b is made of +0.0231 from spin–orbit coupling in second variation with smearing, −0.0007 from removing the smearing and +0.0190 from the dipolar fields between the atoms (without a sample's shape). Half the change in each element's spin–orbit energy is Mn +0.0117, Ga +0.0114. That splits what two elements cause together equally between them, and would add up to the first part if second order were exact.", "Orbital moments are means over a site's atoms, projected on orthogonalised (Löwdin) atomic orbitals, in second variation, and positive where parallel to the atom's spin.", "The dipolar part is summed over the spin density of the run without spin–orbit coupling. It leaves out each atom's field on itself, taking an atom to be all the points that lie nearest to it. With touching spheres as the atoms, it would be +0.0186 meV per magnetic atom, in place of +0.0190.", "In its projected form, r²SCAN sees the spin density only along the direction that is being tested, so a tilt of the spins away from that direction has no exchange field. Symmetry lets the spins cant when they lie along some of these directions. The projected form leaves out the energy of that canting, which can exceed the whole anisotropy, and reverse its sign.", "The finest k-mesh has 1,440 points. The directions' energies are summed on it by tetrahedra, which have no smearing but converge more slowly with the k-mesh. The density, the spin and orbital moments and the elements' shares have a Gaussian smearing of 0.1 eV. The PAW data and the cutoff, of 528 eV, are the defaults of the DFT code.", "The remaining notes are on the crystal's structure and ground state.", "The crystal lies 49 meV per atom above another structure of this formula, one from the Materials Project in space group P4/mmm."]}, "run_times": {"this_property": ["r²SCAN single point (16 atoms, 180 k-points, spin-polarised): 51 s on 8 vCPUs (Intel Xeon).", "NumPy and SciPy, dipolar sum over the spin density: 10 s on 8 vCPUs (Intel Xeon).", "r²SCAN single point with force-theorem magnetic anisotropy, continued from the converged state (16 atoms, 180 k-points, 1,440-point k-mesh for the non-self-consistent bands, spin-polarised): 17 min on 8 vCPUs (Intel Xeon).", "Together these used 2.4 vCPU-hours."]}}